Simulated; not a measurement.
{"formula": "MgAl2O4", "space_group": "Fd-3m", "property": "a dopant's or impurity's charge states, levels and formation energy", "of": {"defect": "In on Al's site"}, "series": ["Guests on Al's site in MgAl2O4 (Fd-3m)", "In on Al's site in different crystals"], "results": {"r²SCAN": {"method": {"name": "r²SCAN supercell at one k-point, searched from several starting structures in PBEsol, corrected for its size, and set against HSE06's band edges, with the energies of the states that are stable or nearly so from a larger supercell of 182 atoms", "program": "VASP 6.6.1 for the supercells and the alignment of the band edges, and our DFT code for the host's permittivities, gap in HSE06 and competing phases, with our own scripts for the search, the relaxations and the size correction", "known_error": "As it's run here, against 16 measured levels of s and p elements on a site (12 in Si or Ge), this method was 0.09 eV off on average, or 7% of the gap (34% at worst), where guessing mid-gap is 31% off. That passed our mark. It gave no value for 2 more. The tests of the method as it's run here weren't blind: the calculation, and our rules for which values count, were refined after results on those cases had been seen, though nothing was fitted to them. Formation energies were checked only for 8 interstitial 3d metals in Si, and were 0.43 eV (16%) from measured ones on average, and mostly too low.", "formation_energies": "They are VASP's, all lowered by 0.12 eV, which is our DFT code's difference from it on single points at a charge of 0, each with its own elements. That is because VASP's PAW files here are lighter."}, "values": {"host_band_gap_in_HSE06_eV": 7.18, "stable_charges": [0, -2], "transition_levels": [{"charges": "0/-2", "above_valence_band_eV": 6.75, "below_conduction_band_eV": 0.43}], "formation_energy_with_fermi_level_at_valence_band_top_eV": {"0": 0.89, "-1": 7.95, "-2": 14.39}, "formation_energy_with_fermi_level_in_mid_gap_eV": 0.89, "growth_for_these_energies": {"favours_the_defect": "most", "chemical_potentials_from_elements_at_0_K_eV": {"In": -0.02, "Al": -3.81}, "in_equilibrium_with": ["solid In₂O₃ from the Materials Project", "solid MgO from the Materials Project"]}, "capture_of_a_carrier": {"charge_before": -2, "captures": "hole", "zero_phonon_line_eV": 6.44, "relaxation_energy_eV": 1.52, "mean_phonon_energy_meV": 61, "huang_rhys_factor": 25.0, "classical_barrier_to_nonradiative_capture_eV": 3.96, "emission_peak_if_radiative_eV": 4.92, "emission_width_at_300_K_eV": 0.79}}, "bader_charges": {"method": "Bader's partition of r²SCAN's density in our DFT code, on VASP's structures and spins, in units of e. They are usually much smaller than formal charges.", "by_the_cell's_charge": {"0": {"guest": 1.94, "atom_that_it_replaces": 2.59, "nearest_neighbours": [{"element": "O", "count": 6, "mean_charge": -1.63, "in_the_perfect_crystal": -1.73}]}, "−2": {"guest": 0.73, "atom_that_it_replaces": 2.59, "nearest_neighbours": [{"element": "O", "count": 6, "mean_charge": -1.69, "in_the_perfect_crystal": -1.73}]}}}, "second_code": {"method": "Our DFT code repeated the stable states in r²SCAN as single points on VASP's structures and spins, with its own PAW files and its own energies of the elements. It then searched each for a lower electronic state, with the spin free and the atoms held. The structures, the band edges, any change in a larger supercell and any hydrogen-like estimate are taken from the first calculation, so those aren't checked. For a localised carrier only the closed shell at its structure was repeated, since its energy is taken from that.", "levels_above_valence_band": {"(0/−2)": {"VASP_eV": 6.75, "dft_eV": 6.76, "difference_as_percent_of_the_gap": 0.2}}, "formation_energy_from_the_elements_in_mid_gap": {"VASP_eV": 4.8, "dft_eV": 4.68, "difference_as_percent": -2.6}, "search_by_charge": {"0": "It found no state more than 0.05 eV lower.", "−2": "It found no state more than 0.05 eV lower."}}, "g0w0": {"method": "Our DFT code ran G₀W₀ from r²SCAN, without spin–orbit coupling, on the host's own cell, with a k-mesh of 3×3×3, and on the defect's closed shells, with the supercell's 84 sites and one k-point. A closed shell's quasiparticle gives the level with the atoms held, and our own code corrects that for the cell's size, taking its charge as a point. VASP's energy of the relaxation that follows is added where an electron leaves, and subtracted where one arrives. A level that takes several electrons at once is the mean of its steps. These levels weren't converged in the cell's size or checked against measurements, and a d or f level can depend strongly on the functional from which G₀W₀ starts.", "host's_gap_eV": 8.76, "levels": {"(0/−2)": {"r²SCAN's_level_as_percent_of_HSE06's_gap": 94, "G₀W₀'s_level_above_its_valence_band_eV": 7.68, "as_percent_of_its_gap": 88, "steps": [{"from_charge": 0, "to_charge": -1, "G₀W₀'s_level_with_the_atoms_held_eV": 9.12, "r²SCAN's_relaxation_energy_eV": 0.85, "change_in_a_larger_supercell_eV": -0.1}, {"from_charge": -2, "to_charge": -1, "G₀W₀'s_level_with_the_atoms_held_eV": 5.77, "r²SCAN's_relaxation_energy_eV": 1.52, "change_in_a_larger_supercell_eV": -0.11}]}}}}, "HSE06": {"method": {"name": "HSE06 supercell at one k-point, with the atoms relaxed from where r²SCAN left them after a search in PBEsol, and also from where the other hybrid did, and corrected for its size, with r²SCAN's changes of energy in a larger supercell of 182 atoms", "program": "Our DFT code, after the semilocal runs in VASP 6.6.1, with our own scripts for the search, the relaxations and the size correction", "known_error": "As it's run here, against 18 measured levels of s and p elements on a site (13 in Si or Ge), this method was 0.08 eV off on average, or 9% of the gap (36% at worst), and mostly too high, where guessing mid-gap is 32% off. That passed our mark. The tests of the method as it's run here weren't blind: the calculation, and our rules for which values count, were refined after results on those cases had been seen, though nothing was fitted to them."}, "values": {"stable_charges": null, "transition_levels": null}, "second_code": {"method": "For a random sample, VASP repeated this study in HSE06 with its own PAW files, from the same structures of r²SCAN's, which it relaxed. It shares the host's gap, the step from the supercell's k-point to the valence-band top, the permittivity and r²SCAN's changes in a larger supercell. It tried only the spins that r²SCAN had, and made no search for a lower state.", "no_value": "Its levels aren't settled, since the study in r²SCAN, with self-interaction taken out, traps a hole on it, and the hybrid binds it less than that study does, and by under 0.6 eV if at all, starting from a structure from that study."}}, "DD-RSH-CAM": {"method": {"name": "DD-RSH-CAM supercell at one k-point, with the atoms relaxed from where r²SCAN left them after a search in PBEsol, and also from where the other hybrid did, and corrected for its size, with r²SCAN's changes of energy in a larger supercell of 182 atoms", "program": "Our DFT code, after the semilocal runs in VASP 6.6.1, with our own scripts for the search, the relaxations and the size correction", "known_error": "As it's run here, against 16 measured levels of s and p elements on a site (13 in Si or Ge), this method was 0.10 eV off on average, or 10% of the gap (42% at worst), and mostly too high, where guessing mid-gap is 31% off. That passed our mark. It gave no value for 2 more. The tests of the method as it's run here weren't blind: the calculation, and our rules for which values count, were refined after results on those cases had been seen, though nothing was fitted to them."}, "values": {"host_band_gap_eV": 9.23, "stable_charges": null, "transition_levels": [{"charges": "+2/+1", "above_valence_band_eV": null, "below_conduction_band_eV": null}, {"charges": "+1/0", "above_valence_band_eV": null, "below_conduction_band_eV": null}, {"charges": "0/-2", "above_valence_band_eV": 8.29, "below_conduction_band_eV": 0.94}]}, "second_code": {"method": "For a random sample, VASP repeated this study in DD-RSH-CAM with its own PAW files, from the same structures of r²SCAN's, which it relaxed. It shares the host's gap, the step from the supercell's k-point to the valence-band top, the permittivity and r²SCAN's changes in a larger supercell. It tried only the spins that r²SCAN had, and made no search for a lower state.", "levels_above_valence_band": {"(0/−2)": {"dft_eV": 8.29, "VASP_eV": 8.24, "difference_as_percent_of_the_gap": -0.5}}, "differences": "The charges that come out stable in the supercell, before any doubt of them, are +2, +1, 0, −2 in our DFT code, but +1, 0, −2 in VASP."}}}, "agreement": "This defect has no settled list of stable charges in HSE06 or DD-RSH-CAM, so the functionals aren't compared on those, or on whether it has donor or acceptor levels. The one level that can be compared is (0/−2): r²SCAN and DD-RSH-CAM put it 94% and 90% of the way up their gaps, and differ by 4% of the gap. Levels that aren't settled in HSE06 and DD-RSH-CAM are left out of this comparison, and may differ more. These results aren't independent: the hybrids start from r²SCAN's structures and spins, or from each other's, and try no other charge, and r²SCAN takes HSE06's band edges.", "formation_energy_from_the_elements_in_mid_gap": {"about": "The guest comes from its element at 0 K, and any atom that it replaces returns to its own, so no compound limits their chemical potentials. The Fermi level is in the middle of HSE06's gap, and each method has its own lowest charge there. The elements have r²SCAN's structures and magnetic orders in each method, but for weak moments and moves worth under 0.05 eV, and any change that r²SCAN found in a larger supercell is added in each. Unless it's noted otherwise, the r²SCAN and rev-vdW-DF2 values are VASP's, shifted by our DFT code's difference from it on single points in r²SCAN. The HSE06 value comes from the same code and supercells as its levels, with no dispersion forces. The rev-vdW-DF2 value comes from single points in VASP on r²SCAN's structures and spins, at each charge within 0.5 eV of the lowest in r²SCAN. HSE06's and rev-vdW-DF2's formation energies haven't been checked against measurements.", "r²SCAN": {"program": "VASP, shifted towards our DFT code", "charge": 0, "energy_eV": 4.68}, "HSE06": {"no_value": "It isn't settled in this method."}, "rev-vdW-DF2": {"program": "VASP, shifted towards our DFT code", "charge": 0, "energy_eV": 4.92}, "agreement": {"on_the_sign": "they agree", "spread_eV": 0.24, "spread_as_percent_of_the_mean_size": 5}}, "explaining_quantities": {"about": "These are for the first supercell, and the charges that came out stable, except those whose energy is only an estimate. Each functional relaxes from the last one's structure, and stops once it's predicted to gain under 8 meV more (16 in r²SCAN, after its first step), so distances may be a few hundredths of an Å off its own minimum, or still the last one's. One k-point can split bonds that should be equal, by as much as 6% for a soft centre in a narrow gap, and so a splitting of that size doesn't show a real distortion. A guest's move off its site may be false too. Orbitals are Kohn–Sham ones at the supercell's one k-point, which misses the band edges, and count from that functional's own valence-band top with no correction for the cell's charge, so they aren't transition levels. The nearest atoms needn't all be bonded.", "host_band_edges_on_r²SCAN's_structure_with_the_mean_potentials_aligned": {"r²SCAN": {"valence_band_top_eV": 0.0, "conduction_band_bottom_eV": 6.2}, "HSE06": {"valence_band_top_eV": -0.86, "conduction_band_bottom_eV": 6.32}}, "host_static_permittivity_in_r²SCAN_principal_values": [8.0, 8.0, 8.0], "r²SCAN": {"moments_and_shares": "within VASP's atomic spheres", "nearest_atoms_of_the_replaced_atom_Å": {"O": [1.92, 1.92, 1.92, 1.92, 1.92, 1.92]}, "by_charge": {"+1": {"is_settled": false, "nearest_atoms_Å": {"O": [2.08, 2.1, 2.1, 2.1, 2.1, 2.12]}, "guest_off_its_site_Å": 0.02, "largest_move_of_a_host_atom_Å": 0.2, "percent_of_the_trapped_carrier_on_the_guest": 9}, "0": {"nearest_atoms_Å": {"O": [2.12, 2.12, 2.12, 2.12, 2.12, 2.12]}, "guest_off_its_site_Å": 0.0, "largest_move_of_a_host_atom_Å": 0.22, "the_cell's_moment_μB": 0, "highest_filled_orbital": {"eV": 0.1, "percent_on_the_guest": 6}, "lowest_empty_orbital": {"eV": 6.5, "percent_on_the_guest": 24}}, "-2": {"nearest_atoms_Å": {"O": [2.31, 2.32, 2.32, 2.34, 2.36, 2.55], "Al": [2.84], "Mg": [2.87]}, "guest_off_its_site_Å": 0.4, "largest_move_of_a_host_atom_Å": 0.91, "the_cell's_moment_μB": 0, "highest_filled_orbital": {"eV": 4.27, "percent_on_the_guest": 41}, "lowest_empty_orbital": {"eV": 7.09, "percent_on_the_guest": 14}}}}, "HSE06": {"moments_and_shares": "Hirshfeld's and Voronoi's, in our DFT code", "nearest_atoms_of_the_replaced_atom_Å": {"O": [1.92, 1.92, 1.92, 1.92, 1.92, 1.92]}, "by_charge": {"0": {"is_settled": false, "nearest_atoms_Å": {"O": [2.1, 2.1, 2.1, 2.1, 2.11, 2.11]}, "guest_off_its_site_Å": 0.0, "largest_move_of_a_host_atom_Å": 0.2, "the_cell's_moment_μB": 0, "highest_filled_orbital": {"eV": 0.15, "percent_on_the_guest": 4}, "lowest_empty_orbital": {"eV": 7.65, "percent_on_the_guest": 10}}, "-2": {"is_settled": false, "nearest_atoms_Å": {"O": [2.3, 2.3, 2.31, 2.33, 2.33, 2.57], "Al": [2.84]}, "guest_off_its_site_Å": 0.38, "largest_move_of_a_host_atom_Å": 0.92, "the_cell's_moment_μB": 0, "highest_filled_orbital": {"eV": 4.7, "percent_on_the_guest": 34}, "lowest_empty_orbital": {"eV": 8.09, "percent_on_the_guest": 7}}}}, "DD-RSH-CAM": {"moments_and_shares": "Hirshfeld's and Voronoi's, in our DFT code", "nearest_atoms_of_the_replaced_atom_Å": {"O": [1.91, 1.91, 1.91, 1.91, 1.91, 1.91]}, "by_charge": {"+2": {"is_settled": false, "nearest_atoms_Å": {"O": [2.02, 2.03, 2.03, 2.03, 2.3, 2.31]}, "guest_off_its_site_Å": 0.18, "largest_move_of_a_host_atom_Å": 0.27, "the_cell's_moment_μB": 2, "moment_on_the_guest_μB": 0.03, "highest_filled_orbital": {"eV": -0.18, "percent_on_the_guest": 0}, "lowest_empty_orbital": {"eV": 3.38, "percent_on_the_guest": 7}}, "+1": {"is_settled": false, "nearest_atoms_Å": {"O": [2.05, 2.07, 2.07, 2.08, 2.08, 2.32]}, "guest_off_its_site_Å": 0.11, "largest_move_of_a_host_atom_Å": 0.3, "the_cell's_moment_μB": 1, "moment_on_the_guest_μB": 0.02, "highest_filled_orbital": {"eV": -0.08, "percent_on_the_guest": 4}, "lowest_empty_orbital": {"eV": 3.98, "percent_on_the_guest": 6}}, "0": {"is_settled": false, "nearest_atoms_Å": {"O": [2.1, 2.1, 2.1, 2.1, 2.11, 2.11]}, "guest_off_its_site_Å": 0.0, "largest_move_of_a_host_atom_Å": 0.2, "the_cell's_moment_μB": 0, "highest_filled_orbital": {"eV": 0.14, "percent_on_the_guest": 4}, "lowest_empty_orbital": {"eV": 9.78, "percent_on_the_guest": 8}}, "-2": {"is_settled": false, "nearest_atoms_Å": {"O": [2.28, 2.29, 2.3, 2.3, 2.32, 2.59], "Al": [2.85]}, "guest_off_its_site_Å": 0.35, "largest_move_of_a_host_atom_Å": 0.93, "the_cell's_moment_μB": 0, "highest_filled_orbital": {"eV": 5.43, "percent_on_the_guest": 35}, "lowest_empty_orbital": {"eV": 10.21, "percent_on_the_guest": 6}}}}}, "structure": {"host": {"relaxed_in": "r²SCAN", "relaxed_by": "our DFT code", "origin_choice": 2, "cell": {"a": 8.085}, "sites": [["Mg", "8a", 0.125, 0.125, 0.125], ["Al", "16d", 0.5, 0.5, 0.5], ["O", "32e", 0.2636, 0.2636, 0.2636]], "starting_structure": "a measured one from the Crystallography Open Database"}, "defect_in_r²SCAN": {"supercell_vectors_Å": [[-8.085, -4.042, 4.042], [-4.042, 4.042, 8.085], [-4.042, 8.085, -4.042]], "the_16_nearest_atoms_from_the_guest_by_charge_Å": {"+1, not settled": [["O", -0.17, -2.07, -0.17], ["O", 2.08, 0.19, 0.16], ["O", -2.08, -0.14, -0.17], ["O", 0.16, 0.19, 2.08], ["O", -0.17, -0.14, -2.09], ["O", 0.17, 2.11, 0.17], ["Al", 2.08, 0.05, 2.08], ["Al", -2.11, -2.06, -0.04], ["Al", -0.04, -2.06, -2.11], ["Al", -2.08, -0.02, -2.09], ["Al", 0.04, 2.08, 2.13], ["Al", 2.13, 2.09, 0.04], ["O", -1.94, -1.93, -1.95], ["O", 1.94, 1.96, 1.94], ["Mg", 1.04, -3.05, 1.04], ["Mg", -1.03, -1.02, 3.07]], "0": [["O", 2.1, 0.18, 0.17], ["O", -2.1, -0.17, -0.17], ["O", -0.17, -0.17, -2.1], ["O", 0.17, 0.17, 2.1], ["O", -0.17, -2.11, -0.17], ["O", 0.17, 2.11, 0.17], ["Al", -2.07, -0.04, -2.07], ["Al", 2.07, 0.04, 2.07], ["Al", -0.04, -2.08, -2.08], ["Al", -2.08, -2.08, -0.04], ["Al", 0.04, 2.08, 2.08], ["Al", 2.08, 2.08, 0.04], ["Mg", -3.05, 1.02, 1.02], ["Mg", -1.02, -1.02, 3.05], ["Mg", 1.02, 1.02, -3.06], ["Mg", 3.06, -1.02, -1.02]], "-2": [["O", 2.22, 0.63, 0.11], ["O", -0.33, 0.06, -2.29], ["O", -2.29, 0.06, -0.39], ["O", 0.18, 0.65, 2.24], ["O", 0.08, 2.36, 0.04], ["O", -0.53, -2.42, -0.59], ["Al", 2.0, 0.45, 1.96], ["Mg", 0.82, -2.64, 0.78], ["Al", -2.26, -1.84, -0.27], ["Al", -0.22, -1.84, -2.3], ["Mg", -1.09, -0.7, 2.76], ["Al", -0.06, 2.42, 1.93], ["Al", 1.97, 2.41, -0.11], ["Al", -2.18, 0.26, -2.22], ["Mg", 2.82, -0.7, -1.14], ["O", 2.03, -1.58, 1.98]]}}}, "notes": {"on all the methods": ["Charges from +2 to −2 were calculated, in a supercell of 84 atoms whose images lie 9.9 Å apart. There, at one mean-value k-point, away from Γ, VASP relaxed 34 defect structures with PBEsol, and then, with r²SCAN, the best at each charge that the defect held. A relaxation stops, often at its first step in the second functional, once it is predicted to gain under 4 meV more in the first or 8 meV in the second (16 after its first step), and that gain is counted. One that runs out of steps may have up to 50 meV left. The size correction (after Kumagai and Oba) uses a static permittivity of 8.0. Of the structures in PBEsol, 12 began from random distortions, at charges of 0, −1 and −2. Where PBEsol left other forms near the best there, the lowest few were relaxed in r²SCAN too. Last, four in PBEsol began from the best structure of a nearby charge. That stage found no clearly lower state that is counted.", "An electron that might trap itself beside it wasn't sought.", "Every value leaves out spin–orbit coupling, which in r²SCAN hardly changes the host's gap.", "The host was relaxed with its symmetry kept. On a coarser k-mesh that both codes took, VASP's gap with the supercell's PAW files differs from our DFT code's in HSE06 by −0.018 eV (−0.3%), and in DD-RSH-CAM by −0.079 eV (−0.9%). The conduction-band bottom is set by our DFT code's gap, so depths below it from VASP's cells would change by as much against VASP's own.", "DD-RSH-CAM's share of exact exchange comes from the electronic permittivity in r²SCAN, and wasn't made self-consistent. Fitted to the screening in the random-phase approximation on r²SCAN's bands, its inverse range is 1.50 Å⁻¹.", "The search can still miss a lower structure. In 91 settled defects of a random sample, twelve further random starting structures at each charge that they held lowered the least energy at some Fermi level by over 0.1 eV in 11, in r²SCAN's first supercell. The median of those falls was 0.4 eV (17% of the gap), and the largest 1.9 eV. Counting unstable charges too, 27 of 424 states fell by over 0.1 eV. This record's values include no such further random structures.", "To scale any error here, 0.1 eV is 1.4% of this crystal's gap in HSE06. The tests and other runs of ours that the methods' notes cite mostly used earlier builds of the programs."], "on r²SCAN": ["Aligned by the mean electrostatic potential, HSE06's valence-band top lies 0.86 eV below r²SCAN's, and its conduction-band bottom 0.11 eV above r²SCAN's, whose gap is 6.20 eV with the supercell's settings. Unless it is said below, a deep level stays put while those edges move, so its depth changes by that edge's shift.", "With r²SCAN, VASP also relaxed the states that are stable or nearly so in a larger supercell, of 182 atoms whose images lie 12.8 Å apart, and corrected them likewise. That changed their energies by −0.06 eV at +1 with the hole trapped, −0.08 eV at 0, −0.17 eV at −1 and −0.28 eV at −2. The results include those changes, while the structures and the relaxation that follows a capture are the first cell's. Any other charge takes the change of the nearest one that was repeated without a trapped carrier. Counting from the valence-band top, the first cell alone gave (+1/0) at 0.73 eV; (0/−2) at 6.85 eV. Not all of that is settled. A still larger cell might move (0/−2) by up to as much again, either way.", "The level (0/−2) takes more than one electron at once (negative U), and there the charge −1 lies 0.31 eV higher.", "At a charge of 0, it has 6 O at 2.12 Å, where Al had 6 O at 1.92 Å. At a charge of −2, it has 6 O at 2.31 to 2.55 Å, where Al had 6 O at 1.92 Å, and lies 0.4 Å off the site, and one O atom has moved 0.9 Å away from the defect's site. At a charge of +1 the defect has the localised hole. 34% of its orbital is on one O, with 22% in all on two more O and 9% on one In nearby. The first O's 2 bonds to Al, of 1.91 Å, lengthen by 0.05 Å, its bond to Mg, of 1.94 Å, lengthens by 0.06 Å, and its bond to In, of 2.12 Å, hardly changes.", "At a charge of −2 the defect can capture a hole from the valence-band top, which frees 6.44 eV. The atoms then move, by 3.6 amu^½ Å in mass-weighted distance, and give 1.52 eV to phonons, so the emission peaks at 4.92 eV. Of that relaxation, 0.44 eV is the correction for the cell's size, mostly for the ions' polarisation beyond it. The motion and its forces are only those within the cell. By the forces that set off that motion, the phonons' mean energy is 61 meV, and so the Huang–Rhys factor is 25. That makes the band 0.72 eV wide at half its height in the cold, and 0.79 eV at 300 K. The two states' parabolas cross 4.0 eV up, which is the classical barrier to capture without light. Any error in HSE06's gap passes into these energies. This capture is at the level (−1/−2), 6.44 eV above the valence-band top and 0.74 eV below the conduction-band bottom. That isn't among the levels above, since the state at a charge of −1 misses being stable by 0.31 eV where it comes nearest. In that state, with one unpaired electron and 39% of the atoms' spin on one In, it has 6 O at 2.21 to 2.27 Å, where Al had 6 O at 1.92 Å. Stiff modes rule the phonons' mean energy, so the Huang–Rhys factor is a lower bound. The hole is taken from its band's edge, though by this method it first traps itself in this crystal, by 0.67 eV, which would lower the zero-phonon line by as much. In our tests of an earlier version of this method in GaN, emission peaks were 0.15 to 0.9 eV too low, or 4 to 26% of its gap.", "A hole traps itself beside it by 0.72 eV, and in the perfect crystal by 0.67 eV, so the defect hardly binds it, and the energy and levels at a charge of +1 aren't counted.", "These numbers aren't settled, and are only for information. With the Fermi level at the valence-band top, the formation energy came out at 0.17 eV at a charge of +1. A localised carrier's energy is from an orbital of the distorted cell without it, and moves with its band edge from r²SCAN to HSE06. Counted from the valence-band top, the runs put the level (+1/0) at 0.72 eV.", "O₂ is taken as no richer than at 1000 K and 1 bar, and all else is at 0 K.", "In GaN, two holes that spread as far over their neighbours as this one still came out about 0.2 eV too deep, or 6% of its gap, in the larger supercell. HSE06 often makes so wide a gap too narrow, by a few tenths of an eV or, in the widest, by over 2 eV, so levels may lie further from one edge or both than is given, and one just inside the true gap may be missed. The edges' error also passes into the formation energies of charged states, and of those with a shallow or localised carrier.", "The chemical potentials rest on energies at 0 K in r²SCAN, by our DFT code, of the elements, the host and any competing phases, each relaxed within its symmetry and searched for lower magnetic states in small cells. Those phases were picked from lists of known and predicted crystals by earlier calculations and learned potentials' estimates, so one may have been missed. Unmeasured cells that seem to be only the host with a little of the guest weren't counted.", "The formation energy depends only on the difference between the two chemical potentials, and other pairs may give the same.", "Only the nearest neighbours are listed, so longer bonds may be left out."], "on HSE06": ["Our DFT code then relaxed the perfect cell and seven of the defect's structures in HSE06, on the same lattice. The perfect cell's atoms hardly moved. The valence-band top and the gap of 7.18 eV are HSE06's by our DFT code for the crystal's own cell, whose atoms were relaxed likewise, but on a k-mesh and with its symmetry kept. That hardly changed the gap.", "At each structure's end our DFT code searched for a lower electronic state, with the net spin free. The atoms were held in that search, so it can miss a state that is lower only once they have moved. At a charge of +2 the state that counts is that search's, with two unpaired electrons, and lies 0.37 eV below the state with no net spin from which the search began, which is part of its gain on relaxing.", "At a charge of +2 the defect was also relaxed from the structure and spin that it has in DD-RSH-CAM, which gave no clearly lower state that it holds tightly.", "With r²SCAN, VASP also relaxed the states that are stable or nearly so in a larger supercell, of 182 atoms whose images lie 12.8 Å apart, and corrected them likewise. That changed their energies by −0.06 eV at +1, −0.08 eV at 0, −0.17 eV at −1 and −0.28 eV at −2. HSE06 wasn't run in that cell, and its energies at those charges are given the same changes. A still larger cell might move a level by up to as much again, either way. Any other charge takes the change of the nearest one that was repeated without a trapped carrier. Where its own hole is spread and not trapped, that state takes the change of the one without it.", "Its levels in HSE06 aren't settled, since the study in r²SCAN, with self-interaction taken out, traps a hole on it, and the hybrid binds it less than that study does, and by under 0.6 eV if at all, starting from a structure from that study.", "Counting from the valence-band top, the study from r²SCAN's energies, in the same gap, has (+1/0) at 0.72 eV; (0/−2) at 6.75 eV. That study's energy at a charge of +1 isn't plain r²SCAN's, whose self-interaction tends to spread a carrier. The trapped hole's energy is taken from its orbital, as calculated in the same structure without that carrier. Not all of that study's levels are settled.", "These further numbers aren't settled. By HSE06's own states, at +2, +1, 0, −1 and −2, (+1/0) lies 0.10 eV above the valence-band top, and (0/−2) lies 0.48 eV below the conduction-band bottom."], "on DD-RSH-CAM": ["Our DFT code then relaxed the perfect cell and seven of the defect's structures in DD-RSH-CAM, on the same lattice. The perfect cell's atoms moved by up to 0.01 Å, which gained 0.05 eV, and the defect's structures were given the same moves beforehand. The valence-band top and the gap of 9.24 eV are DD-RSH-CAM's by our DFT code for the crystal's own cell, whose atoms were relaxed likewise, but on a k-mesh and with its symmetry kept. That narrowed the gap by 0.02 eV. DD-RSH-CAM's share of exact exchange falls from 100% at short range to 34% at long range, which is the inverse of the crystal's electronic permittivity, and is half way between at 0.3 Å.", "The study in r²SCAN has these doubts. A hole traps itself beside it by 0.72 eV, and in the perfect crystal by 0.67 eV, so the defect hardly binds it, and the energy and levels at a charge of +1 aren't counted. The hybrid started only from its structures and what those became in the other hybrid, so a level beside a charge of +1 isn't settled here either.", "At each structure's end our DFT code searched for a lower electronic state, with the net spin free. The atoms were held in that search, so it can miss a state that is lower only once they have moved. For the states that count it found none more than 0.03 eV lower.", "At a charge of +2 the defect was also relaxed from the structure and spin that it has in HSE06, which gave the state that counts, whose gain on relaxing is from there.", "With r²SCAN, VASP also relaxed the states that are stable or nearly so in a larger supercell, of 182 atoms whose images lie 12.8 Å apart, and corrected them likewise. That changed their energies by −0.06 eV at +1, −0.08 eV at 0, −0.17 eV at −1 and −0.28 eV at −2. DD-RSH-CAM wasn't run in that cell, and its energies at those charges are given the same changes. A still larger cell might move a level by up to as much again, either way. Any other charge takes the change of the nearest one that was repeated without a trapped carrier. Where its own hole is spread and not trapped, that state takes the change of the one without it.", "As the Fermi level rises through the gap, the defect's charge seems to go from +2 to +1, then 0, then −2. (+2/+1) isn't settled, and came out 0.79 eV above the valence-band top and 8.45 eV below the conduction-band bottom. (+1/0) isn't settled, and came out 1.43 eV above the valence-band top and 7.81 eV below the conduction-band bottom. (0/−2) lies 8.29 eV above the valence-band top and 0.94 eV below the conduction-band bottom. It takes more than one electron at once (negative U), and there the charge −1 lies 0.35 eV higher.", "Counting from the valence-band top, the study from r²SCAN's energies, in HSE06's gap of 7.2 eV, has (+1/0) at 0.72 eV; (0/−2) at 6.75 eV. That puts (+1/0) 6.46 eV and (0/−2) 0.43 eV below HSE06's conduction-band bottom. That study's energy at a charge of +1 isn't plain r²SCAN's, whose self-interaction tends to spread a carrier. The trapped hole's energy is taken from its orbital, as calculated in the same structure without that carrier. Not all of that study's levels are settled.", "At a charge of 0, it has 6 O at 2.10 Å, where Al had 6 O at 1.91 Å. At a charge of +1, with one unpaired electron and 77% of the atoms' spin on one O, it has 6 O at 2.05 to 2.32 Å, where Al had 6 O at 1.91 Å. At a charge of +2, with two unpaired electrons and 76% of the atoms' spin on two O, it has 6 O at 2.02 to 2.31 Å, where Al had 6 O at 1.91 Å. At a charge of −2, it has 6 O at 2.28 to 2.59 Å, where Al had 6 O at 1.91 Å, and lies 0.3 Å off the site, and one O atom has moved 0.9 Å away from the defect's site.", "The defect's own relaxation in DD-RSH-CAM gained 0.63 eV at +2, 0.49 eV at +1, 0.01 eV at 0, 0.03 eV at −1 and 0.04 eV at −2. With self-interaction taken out, the study in r²SCAN traps a hole 0.72 eV from the valence-band top, at a charge of +1. Methods can differ by half an eV or more on such a carrier, even on one structure.", "The following capture's numbers are only for information, and aren't settled, since its level isn't. At a charge of +1 the defect can capture an electron from the conduction-band bottom, which frees 7.81 eV. The atoms then move, by 1.8 amu^½ Å in mass-weighted distance, and give 1.54 eV to phonons, so the emission peaks at 6.27 eV. Of that relaxation, 0.46 eV is the correction for the cell's size, mostly for the ions' polarisation beyond it. The motion and its forces are only those within the cell. By the forces that set off that motion, the phonons' mean energy is 71 meV, and so the Huang–Rhys factor is 22. That makes the band 0.78 eV wide at half its height in the cold, and 0.83 eV at 300 K. The two states' parabolas cross 6.4 eV up, which is the classical barrier to capture without light. Any error in DD-RSH-CAM's gap passes into these energies.", "In our tests on oxides of Zn, Cd or main-group metals, DD-RSH-CAM's gap was usually wider than the measured one, in nine of them by 0.7 eV on average. So this gap may be too wide, and levels may lie nearer one edge or both than is given.", "The search can miss holes that are trapped on separate anions, and the hybrid was given a further start for them only where its notes say so, on one choice of atoms. So a state with several holes may lie lower than any here, by some tenths of an eV or more, which would move or add levels on the valence band's side.", "Only the nearest neighbours are listed, so longer bonds may be left out."]}, "run_times": ["HSE06 single point, with a search for lower states, in our DFT code (84 atoms): 163 s on 8 vCPUs (AMD EPYC).", "HSE06 relaxation, with a search for lower states, in our DFT code, 8 runs (84 atoms): 75 to 2,405 s each on 8 vCPUs (AMD EPYC, Intel Xeon).", "HSE06 band edges of the host in our DFT code (14 atoms): 12 s on 16 vCPUs (AMD EPYC).", "HSE06 relaxation of the host's own cell in our DFT code (14 atoms): 20 s on 8 vCPUs (AMD EPYC).", "HSE06 band edges of the host in our DFT code (14 atoms): 80 s on 8 vCPUs (Intel Xeon).", "DD-RSH-CAM single point, with a search for lower states, in our DFT code, 2 runs (84 atoms): 145 to 335 s each on 8 vCPUs (AMD EPYC).", "DD-RSH-CAM relaxation, with a search for lower states, in our DFT code, 8 runs (84 atoms): 305 to 6,425 s each on 8 vCPUs (AMD EPYC, Intel Xeon).", "DD-RSH-CAM band edges of the host in our DFT code (14 atoms): 18 s on 16 vCPUs (AMD EPYC).", "DD-RSH-CAM relaxation of the host's own cell in our DFT code (14 atoms): 108 s on 8 vCPUs (Intel Xeon).", "DD-RSH-CAM band edges of the host in our DFT code (14 atoms): 52 s on 8 vCPUs (AMD EPYC).", "r²SCAN single point, with a search for lower states, in our DFT code, 4 runs (84 atoms): 27 to 42 s each on 8 vCPUs (AMD EPYC).", "r²SCAN single point of a reference in our DFT code, 2 runs (1 atoms): 3 to 4 s each on 8 vCPUs (AMD EPYC).", "G₀W₀ of the host in our DFT code (14 atoms): 7 s on 16 vCPUs (AMD EPYC).", "G₀W₀ of a doped supercell in our DFT code, 2 runs (84 atoms): 49 to 109 s each on 16 vCPUs (AMD EPYC)."]}